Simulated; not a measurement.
{"formula": "RbScInTe3", "space_group": "P2_1/m", "property": "electric field gradients and quadrupole couplings", "method": {"name": "r²SCAN+rVV10", "program": "dft", "known_error": "In our tests on 74 crystals, 83 quadrupole couplings of various elements lay typically 10% from the measured ones, and within 25% four times in five, though small ones can be far off."}, "notes": ["The gradients are for atoms at rest. Vzz is the tensor's principal value of largest size. A coupling is the size of eQVzz/h, for the isotope's tabulated quadrupole moment Q (Stone, IAEA, INDC(NDS)-0833, 2021). A site's number counts its element's sites in the structure's order.", "Spin–orbit coupling is left out, which can move the gradients at and beside In and Te. In our tests it moved some heavy elements' by next to nothing, and Bi's in Bi₂Se₃ by over half."], "caution": "Some of these results are doubtful; see the notes after them.", "values": {"sites": {"Rb": {"Vzz_1e21_V_per_m2": -2.03, "asymmetry": 0.58, "isotope": "87Rb", "quadrupole_coupling_size_MHz": 6.55, "highest_NQR_line_MHz": 3.46}, "Sc": {"Vzz_1e21_V_per_m2": -1.11, "asymmetry": 0.46, "isotope": "45Sc", "quadrupole_coupling_size_MHz": 5.9, "highest_NQR_line_MHz": 1.24}, "In": {"Vzz_1e21_V_per_m2": 3.06, "asymmetry": 0.6, "Vzz_axis": "along b", "isotope": "115In", "quadrupole_coupling_size_MHz": 57.1, "highest_NQR_line_MHz": 9.23}, "Te1": {"Vzz_1e21_V_per_m2": 25.4, "asymmetry": 0.13}, "Te2": {"Vzz_1e21_V_per_m2": -5.77, "asymmetry": 0.46}, "Te3": {"Vzz_1e21_V_per_m2": -18.6, "asymmetry": 0.99}}}, "structure": {"cell": {"a": 9.318, "b": 4.167, "c": 11.36, "beta": 109.07}, "sites": [["Rb", "2e", 0.2193, 0.25, 0.2759], ["Sc", "2e", 0.6346, 0.25, 0.152], ["In", "2e", 0.1227, 0.25, 0.5725], ["Te", "2e", 0.1311, 0.25, 0.8234], ["Te", "2e", 0.5945, 0.25, 0.8877], ["Te", "2e", 0.6547, 0.25, 0.4192]], "relaxed_in": "r²SCAN+rVV10", "starting_structure": "a calculated one from the Alexandria database"}, "ground_state": {"method": "r²SCAN+rVV10", "program": "dft", "energy_above_hull_meV_per_atom": 60, "magnetic_order": "none"}, "notes_on_the_results": {"notes": ["By Löwdin's projections, In's p orbital along the axis of Vzz holds 0.59 electrons, and the two across it 0.63 each on average. These counts move charge from anions to cations, so they compare only between sites with like neighbours, and to about 0.03 electron. In our tests an imbalance of under 0.2 electron followed the gradient poorly.", "At Rb, Sc, Te1, Te2 and Te3, a coarser mesh of k-points may change the gradient by up to a quarter, or by 0.04 × 10²¹ V/m² where it is small.", "Where the asymmetry is near 1, Vzz's sign and axis say little.", "The remaining notes are on the crystal's structure and ground state.", "Spin–orbit coupling takes the ground state's density of states at the Fermi level from 0.34 to 0.25 per eV per atom."]}, "run_times": {"this_property": ["r²SCAN+rVV10 single point with electric field gradients, 2 runs (12 atoms): 20 s (216 k-points) and 51 s (480 k-points) on 16 vCPUs.", "r²SCAN+rVV10 single point (12 atoms, 216 k-points): 51 s on 16 vCPUs (Intel Xeon).", "Together these used 33 vCPU-minutes."]}}